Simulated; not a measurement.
{"formula": "BiCuPdSe3", "space_group": "P2_12_12_1", "property": "point defect", "of": {"defect": "Bi vacancy"}, "method": {"name": "HSE06 supercell at one k-point, with the atoms held where r²SCAN left them after a search in PBEsol, and corrected for its size", "program": "VASP 6.6.1, with our DFT code for the band gap and the permittivities, and pydefect 0.10.1 for the correction"}, "notes": ["Charges from +1 to −3 were calculated, in a supercell of 48 atoms whose images lie 9.5 Å apart. There, at one mean-value k-point, away from Γ, VASP relaxed 35 defect structures with PBEsol, and then, with r²SCAN, the best at each charge that the defect held. A relaxation stops, often at its first step in the second functional, once it is predicted to gain under 4 meV more in the first or 8 meV in the second, and that gain is counted. One that runs out of steps may have up to 50 meV left. The size correction (after Kumagai and Oba) uses a static permittivity of 29 to 35 by axis, from our DFT code's perturbation theory with r²SCAN. That functional gives this crystal a direct gap of only 0.53 eV, so the permittivity is a rough one, from a coarse k-mesh that avoids the points of high symmetry.", "At a charge of −1 or above, the vacancy's holes can bond the anions around it in many ways. So further starting structures brought those anions together, or moved one towards the empty site. The most promising new structures, if any, were also relaxed in r²SCAN, and count where it finds them clearly lower. A still lower one isn't ruled out. This method has missed carriers that trap themselves on low-spin Co in its oxides, so it may miss one on Pd here, and a level near a band edge may in truth be deeper.", "Only the nearest neighbours are listed, so longer bonds may be left out.", "The remaining notes are on the crystal's structure and ground state.", "r²SCAN puts Cu's and Ag's filled d levels too high, so such a compound's gap is typically 0.6 to 1.1 eV too narrow, and can close."], "caution": "Some of these results are doubtful; see the notes after them.", "structure": {"cell": {"a": 5.125, "b": 8.054, "c": 13.437}, "sites": [["Bi", "4a", 0.0879, 0.1216, 0.1326], ["Cu", "4a", 0.0301, 0.1147, 0.4393], ["Pd", "4a", 0.0068, 0.6342, 0.7503], ["Se", "4a", 0.2284, 0.1331, 0.9124], ["Se", "4a", 0.2331, 0.6331, 0.9142], ["Se", "4a", 0.2463, 0.3822, 0.7026]], "relaxed_in": "r²SCAN", "starting_structure": "a measured one from the Crystallography Open Database"}, "values": {"host_band_gap_eV": 1.0}, "ground_state": {"method": "r²SCAN", "program": "our DFT code", "energy_above_hull_meV_per_atom": 0, "magnetic_order": "none"}, "notes_on_the_results": {"notes": ["VASP then ran HSE06 on four of the defect's structures and on the perfect cell, with the atoms held. Those are the states that were stable in r²SCAN or might become so, and the hybrid hasn't tested any other charge. The valence-band top is the perfect cell's highest level, moved by r²SCAN's step from its k-point to the true top, and the gap of 1.0 eV is HSE06's by our DFT code. These values leave out spin–orbit coupling, which narrows the ground state's gap by 0.09 eV.", "As the Fermi level rises through the gap, the defect's charge seems to go from 0 to −3. (0/−3) isn't settled: at a charge of −2, the search for a trapped hole found only one that has at most a quarter of its orbital on any one atom, and whose depth this method can't give. Such a carrier can still be a small polaron that one atom shares with its neighbours. By r²SCAN or r²SCAN+rVV10, with the self-interaction taken out, most that we examined had over two thirds of their orbital on seven atoms. Whatever that state's energy, the charges −1 and −3 cross 0.62 eV above the valence-band top and 0.38 eV below the conduction-band bottom. The charge of 0 may not be stable at all, since the state at a charge of −2 may lie lower. No positive state was found to be stable in the gap (though the crossing (+1/0) lies only 0.13 eV inside the valence band).", "Counting from the valence-band top, the study from r²SCAN's energies, in the same gap, has (0/−1) at 0.27 eV; (−1/−3) unsettled at 0.75 eV. Not all of that study's levels are settled.", "At a charge of −3, its 4 nearest Se (at first 2.77 to 3.05 Å away) move about 0.1 Å inwards, and its 2 nearest Pd (at first 3.27 to 3.37 Å away) move about 0.1 Å outwards. At a charge of 0, with one unpaired electron and 55% of the atoms' spin on one Se and one Cu, one Se atom nearby moves 1.2 Å towards the site, and then has 1 Se at 2.34 Å and 1 Pd at 2.47 Å.", "These further numbers aren't settled. By HSE06's own states, at +1, 0, −1 and −3, (0/−3) lies 0.34 eV below the conduction-band bottom.", "The remaining notes are on the crystal's structure and ground state.", "The ground state's band edges weren't searched for again with spin–orbit coupling, so its gap with that may be too wide."], "on_the_method": {"known_error": "This sort of defect wasn't checked systematically, but donors' levels deeper than 0.1 eV were 0.3 eV from measured ones on average, and anion vacancies' 0.5 eV."}}, "run_times": {"this_property": ["Our DFT code, HSE06 single point with band energies (24 atoms, 30 k-points, bands at 9 k-points): 12 min on 32 vCPUs (AMD EPYC).", "Our DFT code, r²SCAN single point with band energies (24 atoms, 54 k-points, bands at 4 k-points): 23 s on 16 vCPUs (AMD EPYC).", "Our DFT code, r²SCAN DFPT permittivity and Born charges with their ground state (24 atoms, 30 k-points): 36 min on 16 vCPUs (AMD EPYC).", "Our DFT code, r²SCAN DFPT Γ-point phonons with their ground state (24 atoms, 30 k-points): 6.2 h on 16 vCPUs (AMD EPYC).", "pydefect, finite-size charge corrections, 46 runs: 2 to 4 s each on 4 vCPUs, summing to 1.8 min.", "Its runs, timed or not, include those on the perfect crystal, and the semilocal search for the defect's structures."]}}